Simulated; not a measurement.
{"material": "amorphous C₈₇H₁₃ at 2.277 g/cm³", "family": "covalent amorphous films", "design": {"base": "C", "second": "H", "second_percent": 13, "third": null, "third_percent": 0, "fourth": null, "fourth_percent": 0, "packing": 71}, "nominal_atomic_percent": {"C": 87.0, "H": 13.0}, "method": "One cell of this glass, which learned potentials quenched from the melt and DFT then relaxed. One cell's values scatter about the glass's. Springs hindered gas molecules from forming while it was hot, and where there is Si they also hinder any O from bonding to C or H. The density is an input. So fast a quench leaves far more dangling bonds than a real film has, and the composition may really crystallise or unmix. VASP then calculated the cells in r²SCAN+rVV10 at one k-point, without spin. A cell counts as relaxed if no force is over 0.15 eV/Å. A learned potential proposes how the ions follow a strain or a field, and directions in which it slides are pinned. That can leave one cell's modulus a fifth too high. The moduli are Voigt's averages, an upper bound. Neighbours are counted within 0.4 Å of the sum of their covalent radii but not across four-membered rings, and their means are over the atoms other than hydrogen. The mean bond length averages each kind of bond's median, and leaves out bonds to hydrogen. The formation energy is from the elements' crystals and molecules, whose runs had their own cutoff and k-meshes, with no correction. The electrons' responses are plain r²SCAN's. The spectrum is of independent electrons on a finer mesh, with the empty bands raised by HSE06's shift. The index is at 633 nm, from ε∞ in a finite field, with that spectrum's dispersion. A defect's absorption can pull a cell's index below √ε∞.", "check_against_measurements": {"summary": "Against measurements on deposited films, at their measured densities, this method's mean error, and its root-mean-square error in a change, were: Young's modulus 15% high and 31% (9 cases, and 4 with no value); index 31% high and 76% (10 cases, and 7 with no value); dielectric constant κ 4% low and 23% (13 cases, and 1 with no value). Over amorphous materials of all sorts, they were 1% high and 2% for 50 bond lengths, and 1% high and 13% for 53 coordination numbers. The index did no better than predicting no change. No formation energy or thermal conductivity was compared.", "properties": {"Young's modulus": {"bar": "missed, with an error in a change of 31%, against a bar of 22% and 143% for predicting no change", "least_change_taken_as_resolved": "37%"}, "dielectric constant κ": {"bar": "missed, with an error in a change of 23%, against a bar of 15% and 40% for predicting no change", "least_change_taken_as_resolved": "27%"}, "mean bond length": {"bar": "missed, with an error in a change of 2.7% among films, against a bar of 2% and 22% for predicting no change", "least_change_taken_as_resolved": "4%"}, "mean coordination number": {"bar": "missed, with an error in a change of 13% (15% among films), against a bar of 10% and 69% for predicting no change", "least_change_taken_as_resolved": "17%"}}, "failed": {"refractive index": "an error in a change of 76%, against a bar of 3.5% and 18% for predicting no change"}}, "atoms_in_the_cell": {"C": 95, "H": 14}, "density_g_per_cm3": 2.277, "youngs_modulus_gpa": 293.929, "mean_coordination": 3.368, "mean_bond_length_angstrom": 1.475, "formation_energy_ev_per_atom": 0.417, "pressure_gpa": 2.321, "bulk_modulus_gpa": 176.696, "shear_modulus_gpa": 120.191, "hse06_gap_between_levels_at_gamma_ev": 0.756, "failures": ["It gave no response to a field. The electrons didn't reach self-consistency."], "structure_from_the_learned_potential": {"cubic_cell_side_angstrom": 9.444, "positions_angstrom": {"C": [[3.735, 9.077, 2.362], [5.654, 1.438, 1.492], [6.676, 0.164, 7.755], [8.774, 5.33, 4.952], [7.431, 2.684, 3.268], [1.894, 2.174, 0.153], [1.102, 1.178, 3.332], [1.697, 6.998, 0.632], [6.437, 1.83, 3.838], [0.317, 2.8, 1.839], [7.629, 5.154, 8.932], [5.404, 6.851, 5.768], [0.361, 1.26, 2.092], [1.602, 4.611, 0.71], [7.843, 5.839, 4.036], [7.878, 6.472, 0.287], [7.373, 3.557, 6.156], [5.462, 4.933, 0.73], [8.961, 9.106, 4.137], [0.231, 3.463, 3.198], [1.642, 3.146, 1.296], [6.198, 4.752, 9.049], [8.334, 9.004, 2.906], [0.303, 6.19, 2.5], [3.774, 0.093, 1.022], [8.619, 3.484, 1.21], [6.582, 4.727, 6.71], [8.712, 4.24, 0.071], [2.596, 9.152, 0.266], [2.363, 7.345, 3.562], [3.54, 3.809, 8.84], [6.895, 2.166, 6.394], [4.906, 8.96, 4.589], [5.733, 0.196, 5.505], [6.156, 5.567, 1.81], [1.059, 5.914, 1.3], [6.101, 7.562, 6.699], [0.688, 0.485, 4.428], [3.864, 3.84, 2.292], [1.639, 1.025, 6.94], [6.416, 5.543, 4.184], [4.691, 0.096, 3.308], [8.328, 3.916, 5.256], [3.863, 3.788, 6.354], [6.7, 2.216, 0.956], [1.917, 5.031, 4.29], [5.716, 5.393, 5.533], [5.577, 1.154, 2.901], [7.814, 0.447, 0.338], [1.388, 6.258, 7.429], [7.518, 5.657, 7.467], [1.755, 8.378, 1.278], [2.382, 8.533, 8.308], [2.208, 2.117, 3.608], [3.427, 6.903, 4.427], [7.464, 1.799, 9.101], [2.955, 4.981, 0.179], [2.499, 3.227, 2.585], [3.414, 5.385, 4.389], [4.521, 7.587, 4.899], [6.914, 1.525, 7.697], [2.005, 7.09, 8.498], [2.569, 8.264, 2.558], [4.441, 4.541, 5.244], [4.102, 5.197, 3.011], [6.084, 8.964, 6.696], [0.701, 0.105, 1.123], [5.592, 5.466, 3.089], [7.423, 6.153, 1.654], [1.253, 6.708, 6.137], [6.363, 1.453, 5.257], [3.012, 2.714, 6.127], [7.464, 2.918, 1.851], [2.518, 2.071, 7.294], [0.785, 5.863, 4.983], [0.813, 5.023, 7.781], [1.223, 6.39, 3.629], [3.001, 6.447, 9.384], [8.723, 0.254, 1.622], [4.748, 0.918, 0.583], [7.231, 7.527, 8.888], [8.569, 3.22, 3.986], [5.639, 4.433, 7.812], [1.532, 3.925, 3.498], [2.666, 2.636, 8.597], [8.344, 6.183, 2.719], [1.524, 0.989, 5.534], [4.112, 4.291, 0.828], [4.346, 4.061, 7.661], [7.215, 8.948, 8.962], [0.583, 4.566, 9.058], [6.886, 6.959, 7.702], [2.426, 2.003, 5.005], [1.233, 0.114, 8.009], [1.425, 0.763, 9.422]], "H": [[0.25, 4.517, 7.016], [0.256, 9.091, 7.883], [7.418, 8.434, 2.886], [8.331, 2.42, 8.984], [3.947, 6.961, 0.085], [3.694, 5.957, 2.343], [8.945, 6.672, 0.305], [4.649, 3.157, 2.584], [1.497, 7.733, 5.896], [4.779, 3.765, 4.552], [8.441, 5.862, 6.939], [8.506, 8.541, 4.943], [3.223, 8.642, 7.617], [4.789, 1.242, 9.0]]}}, "structure_relaxed_by_dft": {"cubic_cell_side_angstrom": 9.444, "positions_angstrom": {"C": [[3.697, 9.075, 2.38], [5.64, 1.41, 1.502], [6.663, 0.181, 7.758], [8.792, 5.318, 4.934], [7.403, 2.686, 3.268], [1.893, 2.16, 0.135], [1.096, 1.201, 3.314], [1.702, 6.992, 0.544], [6.427, 1.826, 3.841], [0.316, 2.792, 1.81], [7.641, 5.224, 8.948], [5.354, 6.857, 5.801], [0.363, 1.249, 2.063], [1.702, 4.543, 0.743], [7.858, 5.865, 4.045], [7.85, 6.543, 0.272], [7.375, 3.563, 6.154], [5.474, 4.957, 0.732], [8.961, 9.119, 4.144], [0.233, 3.426, 3.187], [1.666, 3.119, 1.28], [6.208, 4.798, 9.057], [8.316, 9.02, 2.924], [0.278, 6.083, 2.409], [3.746, 0.087, 1.038], [8.606, 3.481, 1.201], [6.593, 4.742, 6.707], [8.698, 4.314, 0.142], [2.576, 9.153, 0.273], [2.337, 7.268, 3.515], [3.565, 3.791, 8.838], [6.888, 2.172, 6.396], [4.85, 8.943, 4.619], [5.715, 0.195, 5.514], [6.155, 5.613, 1.814], [0.95, 5.827, 1.08], [6.078, 7.577, 6.7], [0.704, 0.488, 4.405], [3.901, 3.825, 2.284], [1.675, 1.023, 6.94], [6.431, 5.556, 4.194], [4.64, 0.096, 3.326], [8.344, 3.913, 5.263], [3.901, 3.745, 6.346], [6.675, 2.206, 0.961], [1.936, 4.954, 4.263], [5.715, 5.408, 5.541], [5.551, 1.135, 2.912], [7.802, 0.439, 0.343], [1.419, 6.287, 7.411], [7.538, 5.679, 7.457], [1.741, 8.342, 1.267], [2.409, 8.557, 8.295], [2.166, 2.176, 3.597], [3.323, 6.866, 4.511], [7.445, 1.806, 9.12], [3.002, 4.975, 0.178], [2.539, 3.19, 2.537], [3.422, 5.342, 4.389], [4.455, 7.593, 4.954], [6.9, 1.544, 7.707], [2.036, 7.12, 8.477], [2.548, 8.209, 2.544], [4.463, 4.526, 5.24], [4.113, 5.188, 3.022], [6.061, 8.981, 6.703], [0.68, 0.076, 1.121], [5.606, 5.473, 3.105], [7.392, 6.221, 1.649], [1.368, 6.684, 6.033], [6.349, 1.45, 5.265], [3.048, 2.689, 6.118], [7.44, 2.907, 1.85], [2.553, 2.033, 7.295], [0.828, 5.8, 4.932], [0.834, 5.151, 7.879], [1.25, 6.252, 3.529], [3.029, 6.458, 9.402], [8.695, 0.233, 1.613], [4.732, 0.894, 0.588], [7.18, 7.557, 8.875], [8.574, 3.222, 3.985], [5.661, 4.44, 7.816], [1.572, 3.794, 3.508], [2.674, 2.622, 8.594], [8.355, 6.21, 2.699], [1.552, 1.004, 5.507], [4.147, 4.278, 0.822], [4.382, 4.031, 7.66], [7.176, 8.967, 8.96], [0.564, 4.872, 9.293], [6.888, 6.983, 7.677], [2.449, 1.992, 5.007], [1.232, 0.109, 7.988], [1.413, 0.749, 9.421]], "H": [[0.412, 4.418, 7.197], [0.261, 9.076, 7.814], [7.367, 8.492, 2.93], [8.315, 2.424, 9.007], [3.982, 6.965, 0.115], [3.697, 5.945, 2.355], [8.891, 6.835, 0.284], [4.679, 3.14, 2.597], [1.334, 7.754, 5.845], [4.829, 3.751, 4.552], [8.468, 5.87, 6.926], [8.492, 8.583, 4.967], [3.261, 8.703, 7.62], [4.785, 1.186, 8.994]]}}, "run_times": ["melt and quenches on learned NEPs in LAMMPS, and an anneal on PET-MAD-S 1.6, 6 runs (108 to 109 atoms): 3,238 to 3,768 s each on 4 vCPUs (Intel Xeon).", "r²SCAN+rVV10 relaxation in VASP, 4 runs (108 to 109 atoms): 236 to 655 s each on 16 vCPUs (AMD EPYC).", "r²SCAN response to a field in VASP, with no result, 2 runs: 36 to 3,564 s each on 16 vCPUs (AMD EPYC, Intel Xeon).", "r²SCAN+rVV10 elastic constants in VASP, 4 runs (108 to 109 atoms): 417 to 1,060 s each on 16 vCPUs (AMD EPYC, Intel Xeon).", "HSE06 levels in VASP, 3 runs (108 to 109 atoms): 70 to 94 s each on 16 vCPUs (AMD EPYC).", "r²SCAN optical spectrum in VASP, 3 runs (108 to 109 atoms): 307 to 615 s each on 16 vCPUs (AMD EPYC).", "r²SCAN response to a field in VASP (108 atoms): 776 s on 16 vCPUs (Intel Xeon).", "r²SCAN+rVV10 force constants in VASP (108 atoms): 658 s on 16 vCPUs (AMD EPYC)."]}